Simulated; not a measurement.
{"formula": "V8MoCr2", "space_group": "C2/m", "property": "electric field gradients and quadrupole couplings", "method": {"name": "r²SCAN", "program": "dft", "known_error": "In our tests on 74 crystals, none a known magnet or with a U, 83 quadrupole couplings lay typically 10% from the measured ones, but small ones can be far off, and in four salts with nearly degenerate d orbitals Fe's Mössbauer splittings were mostly 1.6 to 3 times too large."}, "notes": ["The gradients are for atoms at rest. Vzz is the tensor's principal value of largest size. A coupling is the size of eQVzz/h, for the isotope's tabulated quadrupole moment Q (Stone, IAEA, INDC(NDS)-0833, 2021). A site's number counts its element's sites in the structure's order.", "The gradients are those of the magnetic state, whose order, uneven filling of the orbitals or slight distortion can give a site a gradient or an asymmetry that the structure's symmetry forbids. Where it makes a site's atoms differ, the largest is given. An NQR line leaves out the hyperfine field of that order, which would split it.", "The remaining notes are on the crystal's structure and ground state.", "r²SCAN puts the magnetic metals Cr, Fe and Co too low in energy beside many of their compounds, so one that has been made can seem unstable, most of all where that element is among its competing phases.", "r²SCAN can give a metal moments that are too large, or that the real one lacks, and can choose the wrong order."], "caution": "Some of these results are doubtful; see the notes after them.", "values": {"sites": {"V1": {"Vzz_1e21_V_per_m2": 0.45, "asymmetry": 0.02, "Vzz_axis": "at 89° to its shortest bond (to Cr)", "isotope": "51V", "quadrupole_coupling_size_MHz": 0.56, "highest_NQR_line_MHz": 0.12}, "V2": {"Vzz_1e21_V_per_m2": 0.53, "asymmetry": 0.1, "Vzz_axis": "at 40° to its shortest bond (to V)", "isotope": "51V", "quadrupole_coupling_size_MHz": 0.667, "highest_NQR_line_MHz": 0.143}, "V3": {"Vzz_1e21_V_per_m2": 0.5, "asymmetry": 0.82, "Vzz_axis": "along b", "isotope": "51V", "quadrupole_coupling_size_MHz": 0.625, "highest_NQR_line_MHz": 0.124}, "V4": {"Vzz_1e21_V_per_m2": 0.31, "asymmetry": 0.04, "Vzz_axis": "at 38° to its shortest bond (to V)", "isotope": "51V", "quadrupole_coupling_size_MHz": 0.387, "highest_NQR_line_MHz": 0.083}, "Mo": {"Vzz_1e21_V_per_m2": -1.41, "asymmetry": 0.1, "isotope": "95Mo", "quadrupole_coupling_size_MHz": 0.748, "highest_NQR_line_MHz": 0.224}, "Cr": {"Vzz_1e21_V_per_m2": -0.8, "asymmetry": 0.05, "isotope": "53Cr", "quadrupole_coupling_size_MHz": 2.91, "highest_NQR_line_MHz": 1.46}}}, "structure": {"cell": {"a": 15.05, "b": 2.981, "c": 6.762, "beta": 106.69}, "sites": [["V", "4i", 0.0934, 0, 0.4644], ["V", "4i", 0.1851, 0, 0.9042], ["V", "4i", 0.3604, 0, 0.8133], ["V", "4i", 0.454, 0, 0.2721], ["Mo", "2a", 0, 0, 0], ["Cr", "4i", 0.2713, 0, 0.3678]], "relaxed_in": "r²SCAN", "starting_structure": "a calculated one from the Alexandria database"}, "ground_state": {"method": "r²SCAN", "program": "dft", "energy_above_hull_meV_per_atom": 37, "magnetic_order": "antiferromagnetic"}, "notes_on_the_results": {"notes": ["At V4, a coarser mesh of k-points changes the gradient by 6%.", "By Löwdin's projections, V1's d orbitals hold 3.98 electrons, and dxy + dx²−y² − (dxz + dyz)/2 − dz² is +0.02, with z along the axis of Vzz; V2's d orbitals hold 4.00 electrons, and dxy + dx²−y² − (dxz + dyz)/2 − dz² is −0.11, with z along the axis of Vzz; V3's d orbitals hold 3.97 electrons, and dxy + dx²−y² − (dxz + dyz)/2 − dz² is +0.01, with z along the axis of Vzz. These counts move charge from anions to cations, so they compare only between sites with like neighbours, and to about 0.03 electron. A positive imbalance makes Vzz more positive, but uneven p orbitals, which aren't counted, often outweigh it.", "At Mo and Cr, a coarser mesh of k-points may change the gradient by up to a quarter, or by 0.04 × 10²¹ V/m² where it is small.", "Where the asymmetry is near 1, Vzz's sign and axis say little."]}, "run_times": {"this_property": ["r²SCAN single point with electric field gradients, 2 runs (11 atoms, spin-polarised): 2.6 min (648 k-points) and 7.2 min (1,470 k-points) on 16 vCPUs (AMD EPYC).", "r²SCAN single point (11 atoms, 648 k-points, spin-polarised): 3.0 min on 16 vCPUs (AMD EPYC).", "Together these used 3.4 vCPU-hours."]}}